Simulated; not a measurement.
{"material": "amorphous Zr₈₀La₂₀ oxide", "nominal_atomic_percent": {"La": 6.9, "O": 65.52, "Zr": 27.59}, "how_its_cells_were_made": "The learned potential PET-MAD-S 1.6 cooled 6 melts of about 100 atoms (starting temperature 3600 to 4400 K) at 80 to 97 K/ps, with its pressure corrected to DFT's, to 45% of their starting temperature, and then to 300 K in a few ps. VASP, in r²SCAN+rVV10 without spin, then relaxed each glass's atoms and volume at 0 K. Springs kept the hot anions from pairing. So fast a quench leaves more disorder than a real glass has, and the composition may really crystallise or unmix.", "cell": "Number 3 of 6. One cell's values scatter about the glass's.", "atoms_in_the_cell": {"La": 6, "O": 65, "Zr": 28}, "structure": {"method": "A learned potential's quench, last relaxed in r²SCAN+rVV10 by our DFT code.", "cubic_cell_side_angstrom": 10.874, "positions_angstrom": {"La": [[3.97, 4.1, 3.09], [0.57, 8.26, 10.69], [4.43, 9.39, 5.62], [7.73, 8.07, 8.85], [2.19, 0.43, 8.86], [7.51, 2.77, 1.85]], "O": [[5.6, 4.41, 9.57], [5.12, 5.76, 4.45], [2.86, 7.75, 4.59], [5.36, 7.55, 9.85], [1.5, 5.0, 7.03], [8.57, 3.77, 9.24], [0.92, 2.86, 0.75], [2.02, 7.86, 7.39], [4.1, 5.05, 7.0], [2.04, 8.13, 1.86], [8.91, 1.48, 0.08], [1.63, 5.19, 1.91], [10.47, 5.25, 3.65], [5.22, 9.05, 3.29], [6.27, 1.96, 9.86], [2.51, 6.6, 9.95], [4.14, 9.97, 8.29], [2.28, 10.34, 6.17], [3.34, 10.65, 2.17], [3.98, 4.47, 0.68], [2.91, 9.17, 10.41], [7.3, 7.99, 1.63], [2.18, 2.48, 2.95], [8.15, 6.59, 3.5], [0.84, 0.31, 3.28], [9.67, 2.16, 2.67], [9.14, 8.86, 6.71], [6.3, 3.81, 6.43], [7.46, 5.8, 7.79], [9.45, 4.28, 1.24], [9.86, 3.71, 6.96], [8.72, 9.67, 4.3], [10.8, 1.77, 9.01], [3.13, 1.24, 10.78], [6.22, 0.15, 4.98], [0.35, 2.79, 4.75], [1.97, 5.35, 4.52], [0.61, 10.83, 0.13], [8.75, 1.43, 5.35], [10.87, 0.16, 5.65], [9.73, 6.16, 6.29], [10.45, 7.17, 1.72], [9.26, 9.27, 10.85], [0.32, 9.85, 8.46], [5.5, 10.15, 0.9], [6.65, 5.14, 1.88], [2.72, 3.53, 9.45], [3.52, 2.88, 5.47], [5.94, 2.58, 3.79], [1.53, 1.97, 6.93], [4.6, 7.4, 7.02], [7.43, 0.41, 2.42], [4.7, 6.95, 1.71], [0.17, 7.97, 4.77], [5.09, 2.11, 1.53], [3.94, 0.69, 4.48], [6.66, 1.43, 7.26], [8.97, 0.47, 7.8], [6.81, 7.56, 5.37], [9.9, 7.19, 8.99], [7.33, 10.3, 9.8], [7.73, 6.24, 10.6], [6.53, 9.67, 7.38], [4.26, 1.93, 8.15], [0.15, 4.81, 9.75]], "Zr": [[1.22, 6.93, 3.21], [3.66, 8.0, 8.89], [0.13, 4.7, 5.53], [6.15, 7.18, 3.28], [4.46, 2.72, 10.51], [9.0, 7.66, 5.03], [1.99, 1.24, 4.91], [7.89, 10.54, 6.15], [5.28, 0.42, 2.85], [7.48, 9.86, 0.99], [5.45, 2.04, 5.59], [10.27, 1.77, 6.89], [9.64, 0.08, 9.7], [9.75, 0.52, 3.83], [1.81, 0.9, 1.46], [1.99, 4.89, 10.77], [0.61, 9.19, 6.55], [0.3, 3.58, 2.67], [9.55, 5.42, 8.27], [5.73, 5.89, 0.17], [6.83, 3.37, 8.38], [3.88, 8.83, 1.35], [8.71, 6.21, 1.54], [5.81, 0.24, 8.68], [2.82, 6.44, 6.1], [10.12, 3.08, 10.45], [5.94, 5.89, 6.35], [2.94, 3.47, 7.42]]}}, "density": {"method": "The volume that VASP's r²SCAN+rVV10 gave after the learned potential's quench.", "known_error": "It was 4% from the measured density (root mean square) in 45 oxide glasses and dense films.", "g_per_cm3": 5.72}, "thermal_conductivity": {"method": "Calculated by the harmonic theory of Allen and Feldman, in r²SCAN+rVV10 without spin, by our plane-wave PAW DFT code. That relaxed the cell's atoms again at its volume, to 0.003 eV/Å, and found its force constants by perturbation theory, at 500 eV and Γ. They were interpolated to 4×4×4 wavevectors, with the long-ranged forces of the Born charges. A mode's diffusivity sums its couplings to the others by the heat flux, and we gave that sum's delta function a Gaussian's standard deviation of 1.1 meV, which is four spacings of the lower half of the modes. The modes have Bose–Einstein statistics, and the structure is frozen at every temperature. Anharmonicity, the long free paths of sound waves, any electrons' heat and a film's interfaces are left out.", "known_error": "It usually reads low, and it failed its check on films. For about 55 bulk oxide glasses at room temperature, it gave a median 0.8 of the measured value, and 0.65 to 1.1 for eight in ten. About a quarter of those were measured as diffusivities, which we multiplied by our own heat capacities. For 19 oxide and nitride films the median was 0.8 too, but that range was 0.5 to 1.6, and it predicted the changes between one laboratory's films no better than assuming none. In–Zn and In–Ga–Zn oxides read 0.45 to 0.75, and no oxide of Hf or Zr could be checked. Other temperatures are nearly unchecked, and the cold values can be much lower still, as Si₃N₄'s was at 100 K.", "at_300_k_w_per_m_k": 0.952, "along_x_y_and_z_at_300_k_w_per_m_k": [0.918, 0.927, 1.01], "by_temperature_w_per_m_k": {"100 K": 0.461, "150 K": 0.657, "200 K": 0.794, "250 K": 0.888, "300 K": 0.952, "400 K": 1.03, "500 K": 1.07, "600 K": 1.1}}, "dielectric_response": {"method": "Perturbation theory in r²SCAN+rVV10 by our DFT code, on a shifted 2×2×2 mesh, with the ions' part from the harmonic modes at Γ. One soft mode can dominate that part in a cell.", "known_error": "These weren't themselves checked against measurements. In 356 oxide cells both constants were a median 2% above those of a method in VASP, whose static constant erred by about 25% against measured oxides. That one was 1.6 to 1.8 times too high for five of nine films with much La or Zr, and only 0.4 to 0.6 of the four highest measured constants, those of Nb₂O₅, SrTa₂O₆, LaLuO₃ and a bismuth borate.", "electronic_dielectric_constant": 4.67, "static_dielectric_constant": 25.1, "mean_born_charges_e": {"La": 4.33, "O": -2.6, "Zr": 5.11}}, "run_times": ["r²SCAN+rVV10 relaxation, perturbation theory with a field and Allen–Feldman sums in our DFT code (99 atoms): 552 s on 16 vCPUs (AMD EPYC)."]}